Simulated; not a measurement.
{"formula": "LuN", "space_group": "Fm-3m", "property": "relaxed structure and ground state", "method": {"name": "optB88-vdW", "program": "VASP 6.6.1", "in_general": "The crystal is relaxed with density functional theory in VASP, a plane-wave PAW code, using optB88-vdW, a nonlocal van der Waals functional, with spin. DFT starts from a learned potential's guess (PET-MAD or PET-OMat) where that lies near the starting structure, and from the starting structure too where the guess goes far. A few collinear magnetic orders are tried wherever a moment survives, and the relaxation keeps the starting symmetry unless such an order lowers it. All this is at 0 K, for perfectly ordered crystals, without zero-point energy, spin–orbit coupling or a Hubbard U. VASP gives the energies, forces and stresses, and our own optimiser moves the atoms and the cell, with the stress corrected for the finite cutoff."}, "values": {"volume_Å3_per_atom": 13.42, "density_g_per_cm3": 11.69, "formation_energy_eV_per_atom": -2.027, "band_gap_eV": 0.0, "magnetic_order": "none"}, "structure": {"cell": {"a": 4.752}, "sites": [["Lu", "4a", 0, 0, 0], ["N", "4b", 0.5, 0.5, 0.5]], "relaxed_in": "optB88-vdW", "starting_structure": "a measured one from the Crystallography Open Database", "before_relaxation": {"space_group": "Fm-3m", "cell": {"a": 4.766}, "sites": [["Lu", "4a", 0, 0, 0], ["N", "4b", 0.5, 0.5, 0.5]]}}, "measured": ["Measured at an unlisted temperature: a = 4.766 Å (Wyckoff, Crystal Structures, volume 1, 1963; COD 9008670). The relaxed volume is 0.9% smaller."], "notes_on_the_results": {"notes": ["Relaxed LuN: space group Fm-3m, 2 atoms in the primitive cell, 13.42 Å³ per atom, 11.69 g/cm³", "Neighbours: Lu has 6 N at 2.38 Å and 12 Lu at 3.36 Å [LuN₆ octahedron]. N has 6 Lu at 2.38 Å.", "Formation energy: −2.027 eV per atom, from hcp Lu (space group P6_3/mmc) and N₂ molecules.", "Magnetism: no moments. No lower state came from starting with parallel spins.", "Band gap (optB88-vdW): none, as the valence and conduction bands overlap, by at least 0.05 eV. The density of states at the Fermi level, averaged over about 0.1 eV, is under 0.02 per eV per atom."]}, "run_times": {"this_calculation": ["VASP, optB88-vdW single point, 3 runs (2 atoms, light settings): from 12 s (11×11×11 k-mesh) to 31 s (11×11×11 k-mesh, spin-polarised) on 16 vCPUs, summing to 60 s.", "The learned potential PET-OMat, finite-difference Hessian to precondition DFT's relaxation, 2 runs (2 atoms): 7 to 9 s each on 4 vCPUs (Intel Xeon).", "VASP, optB88-vdW relaxation, 2 runs (2 atoms, 3 steps): 46 s (16×16×16 k-mesh) and 48 s (12×12×12 k-mesh) on 16 vCPUs.", "VASP, optB88-vdW single point with band energies (2 atoms, 12×12×12 k-mesh, bands at 534 k-points): 32 s on 16 vCPUs (Intel Xeon).", "Together these used 51 vCPU-minutes."]}}